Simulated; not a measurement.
{"formula": "NbCoRu2", "space_group": "P4/mmm", "property": "Bader charges", "method": {"name": "r²SCAN, with Bader's analysis of the density", "program": "our DFT code", "known_error": "In our tests on over 100 crystals, our DFT code's and VASP's mean charges of an element differed by 0.01 e in the median, and by about 0.3 e at most, in perchlorates, where our DFT code's match a calculation with all the electrons."}, "notes": ["A Bader charge is not an oxidation state: in a salt it's usually smaller, and in an alloy it also counts how the atoms share the space.", "Our own script averages the atoms' charges, and gives any maximum of the density on a bond between two like atoms of a non-metal or metalloid to those atoms.", "Electrons between the atoms, as in an electride, count as an atom's unless the density has a maximum there.", "The remaining notes are on the crystal's structure and ground state.", "r²SCAN puts the magnetic metals Cr, Fe and Co too low in energy beside many of their compounds, so one that has been made can seem unstable, most of all where that element is among its competing phases.", "r²SCAN can give a metal moments that are too large, or that the real one lacks, and can choose the wrong order."], "caution": "The crystal's structure or ground state is in some doubt; see the notes after the results.", "structure": {"cell": {"a": 3.842, "c": 3.739}, "sites": [["Nb", "1a", 0, 0, 0], ["Co", "1c", 0.5, 0.5, 0], ["Ru", "2e", 0, 0.5, 0.5]], "relaxed_in": "r²SCAN", "starting_structure": "a calculated one from the Alexandria database"}, "values": {"mean_charges_e": {"Nb": 1.3, "Co": -0.15, "Ru": -0.58}, "mean_basin_volumes_Å3": {"Nb": 12.0, "Co": 11.7, "Ru": 15.7}}, "ground_state": {"method": "r²SCAN", "program": "our DFT code", "energy_above_hull_meV_per_atom": 82, "magnetic_order": "antiferromagnetic"}, "notes_on_the_results": {"notes": ["The remaining notes are on the crystal's structure and ground state.", "In its magnetic order, a distortion strains the crystal by up to 0.6%, which is averaged out in the structure that is given."]}, "run_times": {"this_property": ["Our DFT code, r²SCAN single point with Bader charges (8 atoms, 800 k-points, spin-polarised): 32 s on 16 vCPUs (Intel Xeon)."]}}